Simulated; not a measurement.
{"formula": "Cd5TeS4", "space_group": "I-4m2", "property": "vacancy", "of": {"defect": "S vacancy", "site": ["S", "4f", 0, 0.5, 0.6418], "charge": 0}, "method": {"name": "r²SCAN+rVV10 supercell, relaxed in a fixed cell", "program": "dft", "known_error": "In 25 pure metals the vacancy's energy was 0.3 eV from the measured one on average and up to 1.1 eV off, and five vacancies other than O's in compounds with a gap were 0.2 to 1.1 eV too low; no alloy or metallic compound was checked, and of magnetic compounds only two oxides, whose O vacancies were 0.3 and 0.9 eV too high."}, "notes": ["It is in a supercell of 90 atoms that repeats every 12.8 Å.", "In the compound the chemical potential of S is at most its element's, and wherever it is lower, the vacancy costs less by as much.", "Only the neutral defect was calculated, though in a crystal with a gap a charged one may cost less.", "An element's sites are numbered in the order in which the structure lists them.", "The values leave out spin–orbit coupling.", "The remaining notes are on the crystal's structure and ground state.", "Without spin–orbit coupling, a narrow gap in r²SCAN+rVV10 of a compound of Sb, Te, Hg or Tl can be too wide as well as too narrow.", "With spin–orbit coupling a gap in r²SCAN+rVV10 is usually too narrow, so it needn't be nearer the real one than the gap without."], "caution": "The crystal's structure or ground state is in some doubt; see the notes after the results.", "values": {"formation_energy_with_its_atom_put_in_its_element_eV": 2.91, "the_same_with_no_atom_moved_eV": 3.73, "element_as": "orthorhombic S₈ (space group Fddd)", "change_of_net_moment_muB": 0.0}, "structure": {"cell": {"a": 4.256, "c": 29.538}, "sites": [["Cd", "2a", 0, 0, 0], ["Cd", "4e", 0, 0, 0.1896], ["Cd", "4e", 0, 0, 0.4056], ["Te", "2c", 0, 0.5, 0.25], ["S", "4f", 0, 0.5, 0.0472], ["S", "4f", 0, 0.5, 0.6418]], "relaxed_in": "r²SCAN+rVV10", "starting_structure": "a calculated one from the Materials Project"}, "ground_state": {"method": "r²SCAN+rVV10", "program": "dft", "energy_above_hull_meV_per_atom": 23, "magnetic_order": "none"}, "notes_on_the_results": {"notes": ["Of the sites that DFT relaxed, the cheapest is S2.", "Relaxing moves the nearest atoms: 4 Cd by between 0.79 Å inwards and 0.88 Å outwards. The distances that shorten by 0.4 Å or more, to under 3.6 Å, are 2 Cd–Cd from 4.12 to 2.99 Å and 1 Cd–Cd from 4.26 to 3.37 Å.", "The crystal's gap in r²SCAN+rVV10 is 0.90 eV, and the vacancy leaves no level deep in it, and no free electrons or holes. Its filled levels lie in the valence band or near it, so any electrons that it frees lie that low, which doesn't rule out a deep donor.", "A learned potential (PET-OMat) gave DFT its first guesses. It also pushed the atoms around this vacancy to look for other minima, and the lowest that it reached in that way led DFT to the form that counts. Such a search can miss a still lower one. Also relaxed: S2 from its first guess, 0.13 eV higher (its largest move is Cd's 0.59 Å and its shortest new contact is Cd–Cd at 3.28 Å); S1, 0.16 eV higher (its largest move is Cd's 0.48 Å and its shortest new contact is Cd–Cd at 3.31 Å).", "The remaining notes are on the crystal's structure and ground state.", "Learned potentials relaxed some other structures of this formula and put them higher, and DFT didn't calculate them, so one may still be lower."]}, "run_times": {"this_property": ["The learned potential PET-OMat, relaxations of a supercell with a vacancy (89 atoms, 2 defect positions): 77 s on 16 vCPUs (AMD EPYC).", "r²SCAN+rVV10 relaxation in a fixed cell (89 atoms, 9 k-points, 6 steps): 8 s on one H100 GPU.", "r²SCAN+rVV10 relaxation in a fixed cell, 6 runs (9 k-points): from 85 s (89 atoms, 5 steps) to 3.4 min (89 atoms, 8 steps) on 16 vCPUs, summing to 12 min.", "r²SCAN+rVV10 single point, 12 runs (89 atoms): from 78 s to 4.4 min (both of those: 9 k-points, spin-polarised) on 16 vCPUs, summing to 28 min.", "r²SCAN+rVV10 single point, 4 runs: from 14 s (10 atoms, 81 k-points) to 4.3 min (89 atoms, 16 k-points) on 4 vCPUs, summing to 9.8 min.", "r²SCAN+rVV10 single point (89 atoms, 9 k-points, spin-polarised): 7 s on one H100 GPU.", "Together these used 12 vCPU-hours and 14 s of an H100.", "Its runs, timed or not, include those on the perfect crystal, but not any shared ones behind its element's energy."]}}